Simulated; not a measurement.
{"formula": "GaP", "space_group": "F-43m", "property": "sound speeds, the Debye temperature, and rough estimates of the thermal conductivity", "method": {"name": "Christoffel's equation for sound, starting from the crystal as relaxed in revTPSS", "program": "VASP 6.6.1", "run_in": "revTPSS", "by_quantity": ["Debye temperature, longitudinal speed of sound, transverse speed of sound: revTPSS, from the elastic constants"], "in_general": "The elastic constants, from strained cells in the ground state's own method, give the speeds and the Debye temperature. Cahill's model gives the conductivity of a glass, and Slack's formula a rough one for the crystal, with no scattering calculated and the anharmonicity guessed from Poisson's ratio. In our test on 51 measured crystals, with r²SCAN's elastic constants, Slack's was typically off by a factor of 2.6, either way. The ground state's own program gives the stresses. Our own scripts fit the elastic constants to them, and apply the published formulas."}, "values": {"longitudinal_sound_speed_of_a_polycrystal_in_km/s": 6.05, "shear_sound_speed_of_a_polycrystal_in_km/s": 3.54, "Debye_mean_of_the_sound_speeds_in_km/s": 3.9, "highest_sound_speed_in_any_direction_in_km/s": 6.42, "lowest_sound_speed_in_any_direction_in_km/s": 2.95, "acoustic_impedance_of_a_polycrystal_in_MRayl": 24.7, "Debye_temperature_from_the_elastic_constants_in_K": 424, "least_lattice_thermal_conductivity_at_300_K_by_Cahill's_model_in_W/(m_K)": 0.87, "lattice_thermal_conductivity_at_300_K_by_Slack's_formula_in_W/(m_K)": 33.7}, "structure": {"cell": {"a": 5.469}, "sites": [["Ga", "4a", 0, 0, 0], ["P", "4c", 0.25, 0.25, 0.25]], "relaxed_in": "revTPSS", "starting_structure": "a measured one from the Crystallography Open Database"}, "notes_on_the_results": {"notes": ["Sound, from the elastic constants by VASP's revTPSS: in a polycrystal 6.05 km/s lengthwise and 3.54 in shear, from a bulk modulus of 81.4 GPa, a shear modulus of 51.3 GPa and a density of 4.09 g/cm³. Its acoustic impedance is 24.7 MRayl.", "The three waves' speeds in km/s are 5.61, 4.00 and 4.00 along a. Over all directions they range from 2.95 to 6.42.", "Debye temperature: 424 K, from a mean speed of 3.90 km/s, which is over the single crystal's directions and weights the slowest waves most.", "Cahill's model gives 0.87 W/(m K) at 300 K for the conductivity that its lattice would have as a glass, which is roughly the least that it could have.", "Slack's formula gives 34 W/(m K) at 300 K, for 2 atoms in the primitive cell and a Grüneisen parameter of 1.45, which is only guessed from Poisson's ratio, 0.24. No scattering of phonons was calculated."]}, "run_times": {"this_calculation": ["The learned potential PET-OMat, finite-difference Hessian to precondition DFT's relaxation, 2 runs (2 atoms): 10 s each on 4 vCPUs (AMD EPYC).", "VASP, revTPSS relaxation in a fixed cell for the elastic constants, 2 runs (2 atoms, 432 k-points): 1.9 min (2 steps) and 2.6 min (3 steps) on 4 vCPUs (AMD EPYC).", "Together these used 19 vCPU-minutes."]}}